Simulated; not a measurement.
{"formula": "CrOBr", "space_group": "Pmmn", "property": "orbital make-up of the electronic states", "method": {"name": "r²SCAN+U+rVV10 (U = 1 eV on Cr), with Löwdin's projections of the states", "program": "our DFT code", "known_error": "In our tests on eleven compounds of Cr to Ni, VASP's U, which acts on other orbitals than our DFT code's, gave the d states 1 to 9 points more of the valence edge, in one made the lowest empty state another band's, and moved the d states' centre up by up to 0.4 eV and the anion's p down by up to 0.6 in the five where those were compared, while another choice of orbitals often changes a share by 10 to 60% of itself."}, "notes": ["Our DFT code projects the states on free atoms' orbitals, made orthogonal by Löwdin's method, and our own script averages over energy, so counts and shares are approximate.", "A shell's centre is the mean energy of the middle 80% of its filled states, over all its element's atoms, and its marks are the means around their 10% and 90% points. Its count includes its share of the bonds, so a formally empty shell has one too.", "What a shell has below the lowest energy that is counted, as in the 2s bands of N, O and F, is left out, so its count can be short.", "Energies are from the valence-band top, and states are counted down to −12 eV. A shell may have gaps between its marks, so its centre is a mean and needn't be a level. Weight in a distant band can pull a mark far out, and the centre too.", "The U lowers the filled states of the shell that it acts on and raises the empty ones, so these figures depend on its size.", "The shares of the highest filled and the lowest empty state are means over any states that are degenerate with them. Those within 0.3 eV can differ, since a flatter band nearby can outweigh that state.", "The rest of the states lies in shells that aren't named, such as most elements' outer s, or in no orbital, as between the atoms. Most metals' empty p shells aren't projected on, so their neighbours' counts and shares take in part of that weight.", "These states are calculated without spin–orbit coupling, which would split Br 4p.", "The remaining notes are on the crystal's structure and ground state.", "In our tests on oxides, the gap in r²SCAN with a U missed measured ones by 0.5 eV on average, and was about as often too wide as too narrow.", "r²SCAN+U+rVV10 can choose the wrong magnetic order, or give one to a crystal that really has none."], "caution": "The crystal's structure or ground state is in some doubt; see the notes after the results.", "values": {"filled_shells": {"Cr 3d": {"electrons_per_atom": 4.2, "centre_eV": -2.87, "lower_mark_eV": -5.7, "upper_mark_eV": -1.0}, "O 2p": {"electrons_per_atom": 5.0, "centre_eV": -4.49, "lower_mark_eV": -6.3, "upper_mark_eV": -1.8}, "Br 4p": {"electrons_per_atom": 5.3, "centre_eV": -2.68, "lower_mark_eV": -4.6, "upper_mark_eV": -1.1}}, "shares_within_0.3_eV_of_the_valence_band_top_percent": {"Br 4p": 46, "Cr 3d": 37, "O 2p": 15, "the rest": 2}, "shares_within_0.3_eV_of_the_conduction_band_bottom_percent": {"Cr 3d": 72, "Br 4p": 11, "O 2p": 4, "the rest": 12}, "shares_of_the_highest_filled_state_percent": {"Br 4p": 45, "Cr 3d": 36, "O 2p": 17, "the rest": 2}, "shares_of_the_lowest_empty_state_percent": {"Cr 3d": 76, "Br 4p": 9, "O 2p": 1, "the rest": 15}, "other_spins_edge_below_the_valence_band_top_eV": 0.96, "other_spins_edge_above_the_conduction_band_bottom_eV": 1.17, "top_and_bottom_have_opposite_spins": false}, "structure": {"origin_choice": 2, "cell": {"a": 3.29, "b": 3.858, "c": 8.224}, "sites": [["Cr", "2a", 0.25, 0.25, 0.1003], ["O", "2b", 0.25, 0.75, 0.0486], ["Br", "2b", 0.25, 0.75, 0.6755]], "relaxed_in": "r²SCAN+U+rVV10 (U = 1 eV on Cr)", "starting_structure": "a measured one from the Crystallography Open Database"}, "ground_state": {"method": "r²SCAN+U+rVV10", "program": "our DFT code", "energy_above_hull_meV_per_atom": 59, "magnetic_order": "ferromagnetic", "kind_of_order_is_decided_in_this_method": false}, "notes_on_the_results": {"notes": ["The remaining notes are on the crystal's structure and ground state.", "The magnetic order is undecided, since the lowest states are too close to rank with confidence.", "The gap depends on the order: in r²SCAN+U+rVV10 and on the same k-points, another state, with opposed spins and no net moment, has a gap that is 0.16 eV wider."]}, "run_times": {"this_property": ["Our DFT code, r²SCAN+U+rVV10 single point with density of states (6 atoms, 168 k-points, 1,666-point k-mesh for the density of states, spin-polarised): 18 s on 16 vCPUs (AMD EPYC)."]}}